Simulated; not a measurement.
{"formula": "Sr3AgIn", "space_group": "Cmcm", "property": "plasma frequency and Fermi velocity", "method": {"name": "r²SCAN", "program": "The DFT code and BoltzTraP2 26.3.1", "known_error": "In our tests on 28 metals, its plasma frequencies missed the measured ones by 13% in the median and were mostly too high, most of all in the magnets Fe and FeSn, at 1.7 and 2.6 times the measured."}, "notes": ["BoltzTraP2 interpolated the bands from 264 irreducible k-points. The sums over the Fermi surface are at 300 K, without spin–orbit coupling. The plasma frequency is Drude's, unscreened. All electrons are taken to have one mean free path λ, which isn't calculated. Correlations that make electrons heavier are left out."], "structure": {"cell": {"a": 5.708, "b": 22.424, "c": 5.696}, "sites": [["Sr", "4c", 0, 0.0757, 0.25], ["Sr", "4c", 0, 0.2491, 0.25], ["Sr", "4c", 0, 0.4218, 0.25], ["Ag", "4c", 0, 0.6611, 0.25], ["In", "4c", 0, 0.8411, 0.25]], "relaxed_in": "r²SCAN", "starting_structure": "a calculated one from the Alexandria database"}, "values": {"plasma_frequency_eV": 3.01, "rms_fermi_velocity_1e5_m_per_s": 4.04, "resistivity_times_mean_free_path_1e-16_ohm_m2": 24.4, "lowest_plasma_frequency_eV": 2.73, "highest_plasma_frequency_eV": 3.23, "resistivity_times_mean_free_path_along_best_axis_1e-16_ohm_m2": 20.9, "resistivity_times_mean_free_path_along_worst_axis_1e-16_ohm_m2": 31.4}, "ground_state": {"method": "r²SCAN", "program": "dft", "energy_above_hull_meV_per_atom": 63, "magnetic_order": "none"}, "notes_on_the_results": {"notes": ["The plasma frequency is 3.23 eV along c, 3.04 along a and 2.73 along b, with a root mean square of 3.01. On their own k-mesh, these sums have 0.77 states per eV and atom at the Fermi level.", "The resistivity times λ is 20.9 × 10⁻¹⁶ Ω m² along c, 23.1 along a and 31.4 along b, with a harmonic mean of 24.4."]}, "run_times": {"this_property": ["r²SCAN single point with band energies, 5 runs (10 atoms, 128 k-points): from 16 s (bands at 48 k-points) to 44 s (bands at 320 k-points) on 16 vCPUs (AMD EPYC), summing to 2.3 min.", "BoltzTraP2, band interpolation and Boltzmann transport, 3 runs (10 atoms, 6 bands): from 4 s (48 irreducible k-points) to 6 s (264 irreducible k-points) on 4 vCPUs (AMD EPYC), summing to 15 s.", "Together these used 37 vCPU-minutes."]}}